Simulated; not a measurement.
{"material": "amorphous SiO₂/largely crystalline HfO₂ with an oxide layer of U, at 3.6×10¹⁴ cations/cm²", "family": "thinner and thicker dipole layers between amorphous silica and largely crystalline hafnia", "design": {"dopant": "U", "codopant": null, "share": 50, "cations": 4}, "added_cations_1e14_per_cm2": {"U": 3.63}, "method": "Learned potentials made this structure. NEP89 quenched the two films, and PET-MAD relaxed them, and then, with every mass set to 25 u, melted the middle of the stack at 5000 K, held it at 3200 K for 4.5 ps, cooled it to 1400 K in 9 ps and then to 100 K, and relaxed it. r²SCAN at 500 eV (PAW, Γ point, dipole correction) then relaxed it for up to 12 steps, towards 0.12 eV/Å. Atoms tagged 0 stayed where the potentials put them, and those tagged 2 moved as one body. The undoped stacks' and crystalline oxides' values were calculated beforehand in the DFT code, with the same PAW files. A threshold shift is the vacuum step of a blank, which is the same stack with a layer of HfO₂, less this stack's. The blank's layer has as many cations as this one. What HSE06 adds to the blank is taken from a blank with eight. No cell was tested for whether bonds still join the silica to the hafnia.", "check_against_measurements": "At this dose the method failed its check. With La, Al and Y, mean shifts from the blank were 0.165 V off, where predicting no shift gives 0.166, though the three came out in the measured order. From the stack with no layer, which wasn't the check's zero, they were 0.05 V off. The measured values were interpolated or scaled from other doses, and the other elements and quantities are unchecked at this one. No measured shift was compared for U.", "limits": "There is no silicon channel, gate metal or fixed charge, and the layer was put at the interface by hand. The potentials have no explicit long-range electrostatics. PET-MAD's energies favour large dipoles more than r²SCAN's do, so it probably exaggerates differences between layers. The slab's free faces can set its gap. The melt's height is fixed by an assumed volume for each oxide, which the added thickness mostly repeats.", "note": "This is one small glass. Its step scatters from glass to glass by 0.6 to 1.2 V, depending on the layer, so only the mean of many is a prediction. A state's shares are as the DFT code divides it among the atoms, and another division would give other shares.", "zero_of_the_shifts": "The blank only adds HfO₂ to HfO₂, which should shift nothing, yet its vacuum step lies 0.21 ± 0.05 V from that of the stack with no layer, for an unknown cause. So the zero of these shifts is unsure by about that much, and those from the blank were mostly more negative than the measured ones.", "threshold_shift_of_all_cells_V": {"mean": -0.295, "standard_error": 0.068, "cells": 122, "mean_from_the_stack_with_no_layer": -0.094}, "r2SCAN": {"vacuum_step_hafnia_less_silica_eV": -0.513, "slab_gap_eV": 1.495, "highest_filled_state_shares": {"O": 0.94, "Si": 0.0, "Hf": 0.05, "U": 0.01}, "lowest_empty_state_shares": {"O": 0.12, "Si": 0.0, "Hf": 0.0, "U": 0.88}, "threshold_shift_V": -0.409, "largest_force_left_eV_per_angstrom": 0.075, "dopants": {"U": {"effective_coordination_number": 4.92, "oxygen_bond_angstrom": 2.04, "share_of_its_oxygens_on_Si": 0.39, "share_of_its_oxygens_on_Hf": 0.44}}, "Si_O_Si_bridges": 40, "oxygens_on_one_Si": 17, "O_O_bonds": 0}, "structure_from_the_learned_potentials": {"cell_angstrom": [10.5, 10.5, 29.0], "elements": "O O Si Si Si O O O Si O O Si O O Si O Si O Si Si O O O O O Si O Si O O O O Si O Si Si O O Si O O O O Si O O O O O O Si O O Si O O O O O O Si O Si O Si Si O O O Si Si O O O O O O O Hf O O Hf O Hf O Hf Hf O Hf O Hf Hf O O Hf O O O Hf O O O O O O Hf O O Hf O O Hf O O Hf O Hf O Hf O Hf Hf Hf O Hf O Hf O O O Hf O O O O O O O O O Hf O O Hf O O O O O U O U O O O U O U O O", "tags": "1110001110011001101110100001111000000010001001111010111100111110101110002211112111212211122112112221222112211121111121111221221112121211221111121111111111111111", "positions_angstrom": [[5.619, 8.392, 10.19], [9.852, 0.476, 11.062], [0.775, 6.386, 11.35], [5.177, 0.056, 7.199], [10.236, 8.836, 7.585], [8.065, 0.122, 8.898], [4.77, 3.494, 18.774], [1.212, 9.812, 12.625], [5.106, 9.974, 13.277], [1.141, 4.42, 7.978], [4.697, 5.555, 6.018], [8.96, 4.924, 14.877], [6.018, 2.845, 14.274], [2.021, 5.082, 5.614], [1.091, 3.98, 6.412], [9.778, 6.779, 11.799], [6.073, 10.18, 17.34], [6.965, 6.523, 7.162], [9.082, 10.016, 10.015], [4.689, 4.063, 9.673], [1.896, 7.408, 11.916], [5.476, 10.496, 8.762], [8.103, 9.094, 10.903], [4.266, 1.364, 6.8], [8.49, 2.088, 7.169], [3.159, 6.142, 6.144], [2.283, 10.496, 5.828], [5.046, 9.949, 10.246], [10.329, 5.755, 14.865], [1.998, 2.208, 10.705], [7.159, 6.928, 11.847], [9.384, 10.019, 6.789], [2.674, 8.983, 6.342], [4.204, 9.258, 6.919], [2.622, 1.268, 6.812], [8.585, 3.684, 6.825], [8.774, 4.814, 8.006], [2.877, 6.382, 7.731], [2.996, 1.428, 9.726], [6.706, 0.15, 6.592], [2.934, 7.616, 5.46], [1.292, 8.655, 7.174], [9.408, 0.088, 13.69], [8.154, 0.487, 7.32], [1.854, 2.555, 6.234], [1.86, 7.873, 14.444], [3.199, 4.795, 9.764], [3.781, 8.931, 13.111], [8.132, 5.123, 16.205], [9.471, 7.399, 7.392], [5.318, 1.699, 15.299], [7.084, 4.106, 6.234], [1.803, 7.6, 17.615], [0.003, 0.404, 12.553], [5.52, 10.435, 11.742], [7.567, 6.71, 18.34], [10.009, 3.853, 5.979], [5.543, 4.683, 8.382], [3.488, 10.46, 10.289], [7.893, 6.955, 9.451], [7.12, 7.855, 10.538], [8.654, 7.87, 13.904], [2.171, 8.596, 12.998], [2.164, 1.002, 8.372], [8.471, 6.774, 12.776], [2.068, 5.464, 8.794], [7.466, 3.14, 17.706], [4.266, 2.478, 9.459], [3.363, 5.095, 13.221], [8.352, 6.4, 8.024], [6.032, 5.204, 6.908], [10.206, 9.215, 9.165], [9.358, 3.252, 21.895], [1.852, 10.112, 21.276], [9.834, 1.7, 19.913], [5.397, 4.309, 11.127], [4.889, 5.051, 15.468], [0.657, 1.815, 13.004], [3.294, 8.513, 21.725], [2.277, 3.252, 17.71], [10.044, 3.264, 17.729], [8.824, 8.325, 18.176], [9.936, 8.596, 23.54], [5.807, 3.638, 20.482], [1.882, 1.518, 23.201], [3.063, 1.476, 21.538], [8.224, 9.506, 14.905], [4.994, 5.612, 20.703], [3.7, 6.709, 14.851], [4.112, 3.294, 21.691], [8.669, 1.333, 21.691], [0.617, 10.464, 19.607], [2.198, 10.27, 18.261], [6.793, 4.668, 22.436], [5.971, 10.3, 20.533], [9.464, 10.418, 18.248], [9.748, 6.946, 21.654], [7.195, 7.659, 23.466], [5.92, 6.532, 22.515], [6.514, 0.846, 16.071], [9.863, 10.087, 21.4], [1.487, 3.468, 21.402], [1.963, 8.564, 23.355], [6.869, 1.88, 20.844], [2.478, 5.752, 16.105], [0.609, 6.839, 23.115], [1.706, 6.728, 21.416], [1.948, 1.71, 19.744], [5.945, 7.115, 19.479], [2.319, 5.078, 19.538], [1.875, 4.943, 23.424], [3.447, 1.545, 18.119], [9.198, 1.093, 16.075], [6.434, 9.392, 13.971], [0.636, 7.136, 16.007], [7.694, 8.919, 19.864], [8.702, 5.156, 21.656], [10.092, 6.48, 17.767], [0.987, 3.499, 19.314], [6.695, 0.567, 18.591], [1.131, 6.796, 19.372], [3.006, 5.089, 21.716], [0.494, 3.301, 23.096], [4.629, 6.336, 18.122], [8.365, 8.456, 22.061], [9.878, 1.336, 23.383], [3.496, 8.677, 17.844], [10.144, 5.058, 19.818], [4.459, 10.478, 17.132], [7.362, 10.249, 22.059], [3.89, 4.635, 17.27], [9.899, 5.126, 23.436], [5.402, 8.978, 18.708], [5.379, 8.304, 21.278], [7.606, 4.452, 19.884], [2.985, 8.038, 19.803], [3.924, 6.679, 22.776], [4.29, 10.437, 21.963], [0.013, 8.5, 19.42], [7.386, 6.764, 21.078], [8.645, 4.962, 18.171], [4.415, 1.071, 19.812], [4.188, 8.107, 16.05], [0.67, 10.186, 22.989], [4.592, 0.676, 14.254], [1.044, 6.298, 9.75], [1.572, 0.99, 15.929], [7.278, 9.158, 16.848], [5.352, 6.472, 13.458], [5.48, 4.594, 13.383], [9.702, 8.572, 16.219], [8.495, 1.618, 17.976], [8.101, 5.318, 13.509], [0.889, 4.841, 11.916], [4.369, 2.483, 16.358], [0.359, 2.192, 15.301], [3.837, 2.623, 12.742], [2.226, 3.44, 12.452], [9.366, 3.351, 14.66], [1.708, 3.454, 14.585]]}, "structure_after_r2SCAN": {"cell_angstrom": [10.5, 10.5, 29.0], "elements": "O O Si Si Si O O O Si O O Si O O Si O Si O Si Si O O O O O Si O Si O O O O Si O Si Si O O Si O O O O Si O O O O O O Si O O Si O O O O O O Si O Si O Si Si O O O Si Si O O O O O O O Hf O O Hf O Hf O Hf Hf O Hf O Hf Hf O O Hf O O O Hf O O O O O O Hf O O Hf O O Hf O O Hf O Hf O Hf O Hf Hf Hf O Hf O Hf O O O Hf O O O O O O O O O Hf O O Hf O O O O O U O U O O O U O U O O", "tags": "1110001110011001101110100001111000000010001001111010111100111110101110002211112111212211122112112221222112211121111121111221221112121211221111121111111111111111", "positions_angstrom": [[5.597, 8.339, 10.127], [9.837, 0.443, 11.049], [0.716, 6.26, 11.292], [5.177, 0.056, 7.199], [10.236, 8.836, 7.585], [8.065, 0.122, 8.898], [4.467, 3.099, 18.65], [1.24, 9.7, 12.529], [5.08, 9.815, 13.204], [1.141, 4.42, 7.978], [4.697, 5.555, 6.018], [8.893, 4.663, 14.689], [6.087, 2.656, 14.308], [2.021, 5.082, 5.614], [1.091, 3.98, 6.412], [9.716, 6.663, 11.724], [5.908, 9.843, 17.212], [6.965, 6.523, 7.162], [9.06, 9.985, 10.006], [4.672, 4.04, 9.632], [1.848, 7.266, 11.874], [5.476, 10.496, 8.762], [8.072, 9.066, 10.885], [4.266, 1.364, 6.8], [8.49, 2.088, 7.169], [3.159, 6.142, 6.144], [2.283, 10.496, 5.828], [5.031, 9.89, 10.208], [10.268, 5.481, 14.7], [2.074, 2.149, 10.781], [7.085, 6.881, 11.813], [9.384, 10.019, 6.789], [2.674, 8.983, 6.342], [4.204, 9.258, 6.919], [2.622, 1.268, 6.812], [8.585, 3.684, 6.825], [8.774, 4.814, 8.006], [2.877, 6.382, 7.731], [3.022, 1.393, 9.713], [6.706, 0.15, 6.592], [2.934, 7.616, 5.46], [1.292, 8.655, 7.174], [9.423, -0.138, 13.637], [8.154, 0.487, 7.32], [1.854, 2.555, 6.234], [1.807, 7.726, 14.374], [3.198, 4.774, 9.735], [3.765, 8.758, 13.032], [8.039, 4.829, 16.005], [9.471, 7.399, 7.392], [5.296, 1.512, 15.216], [7.084, 4.106, 6.234], [1.671, 7.323, 17.452], [-0.004, 0.242, 12.513], [5.502, 10.354, 11.704], [7.431, 6.419, 18.154], [10.009, 3.853, 5.979], [5.543, 4.683, 8.382], [3.479, 10.412, 10.253], [7.899, 6.934, 9.451], [7.095, 7.821, 10.519], [8.606, 7.62, 13.881], [2.145, 8.45, 12.934], [2.164, 1.002, 8.372], [8.404, 6.591, 12.688], [2.068, 5.464, 8.794], [7.247, 2.849, 17.539], [4.261, 2.452, 9.426], [3.197, 4.987, 13.031], [8.352, 6.4, 8.024], [6.032, 5.204, 6.908], [10.206, 9.215, 9.165], [9.191, 2.93, 21.716], [1.685, 9.791, 21.097], [9.683, 1.431, 19.721], [5.425, 4.265, 11.057], [4.674, 4.717, 15.268], [0.639, 1.658, 13.012], [3.127, 8.191, 21.546], [2.013, 2.89, 17.452], [9.844, 2.915, 17.521], [8.678, 8.041, 18.038], [9.769, 8.275, 23.361], [5.626, 3.316, 20.306], [1.716, 1.196, 23.022], [2.896, 1.155, 21.359], [8.186, 9.287, 14.833], [4.815, 5.284, 20.532], [3.633, 6.504, 14.742], [3.945, 2.973, 21.512], [8.502, 1.012, 21.511], [0.446, 10.166, 19.438], [1.997, 9.997, 18.081], [6.626, 4.347, 22.256], [5.798, 9.958, 20.385], [9.244, 10.129, 18.15], [9.582, 6.625, 21.475], [7.028, 7.338, 23.287], [5.753, 6.211, 22.336], [6.422, 0.599, 16.027], [9.696, 9.766, 21.221], [1.32, 3.147, 21.222], [1.796, 8.243, 23.176], [6.718, 1.58, 20.649], [2.357, 5.517, 15.936], [0.442, 6.517, 22.936], [1.539, 6.406, 21.237], [1.798, 1.418, 19.569], [5.785, 6.765, 19.293], [2.133, 4.752, 19.285], [1.708, 4.622, 23.245], [3.328, 1.292, 17.97], [9.091, 0.806, 15.979], [6.403, 9.218, 13.883], [0.517, 6.892, 15.853], [7.531, 8.593, 19.702], [8.535, 4.834, 21.477], [9.967, 6.172, 17.585], [0.796, 3.172, 19.138], [6.525, 0.236, 18.468], [0.984, 6.482, 19.186], [2.839, 4.767, 21.537], [0.327, 2.979, 22.916], [4.572, 5.876, 17.938], [8.198, 8.134, 21.882], [9.711, 1.014, 23.204], [3.303, 8.461, 17.708], [9.951, 4.726, 19.626], [4.312, 10.225, 16.986], [7.195, 9.928, 21.88], [3.679, 4.306, 17.079], [9.732, 4.805, 23.257], [5.257, 8.642, 18.5], [5.212, 7.982, 21.099], [7.404, 4.151, 19.676], [2.862, 7.712, 19.614], [3.757, 6.358, 22.597], [4.123, 10.115, 21.784], [-0.122, 8.197, 19.251], [7.213, 6.442, 20.895], [8.471, 4.689, 17.986], [4.239, 0.702, 19.654], [4.14, 7.834, 15.984], [0.503, 9.864, 22.81], [4.544, 0.514, 14.163], [1.009, 6.291, 9.697], [1.444, 0.654, 15.706], [7.15, 8.869, 16.702], [5.32, 6.2, 13.423], [5.357, 4.306, 13.253], [9.625, 8.353, 16.139], [8.272, 1.336, 17.844], [8.063, 5.084, 13.321], [0.845, 4.707, 11.772], [4.266, 2.245, 16.238], [0.26, 1.95, 15.307], [4.009, 2.685, 12.742], [2.116, 3.29, 12.547], [9.336, 3.086, 14.523], [1.731, 3.236, 14.566]]}, "run_times": ["melt and quench of 2 cells with the learned potential PET-MAD, 64 runs (160 atoms): 1,976 to 4,891 s each on 4 vCPUs (AMD EPYC, Intel Xeon).", "r²SCAN relaxation, 128 runs (160 atoms): 357 to 4,882 s each on 16 vCPUs (AMD EPYC, Intel Xeon).", "HSE06 single point, 4 runs (160 atoms): 571 to 777 s each on 16 vCPUs (AMD EPYC)."]}